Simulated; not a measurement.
{"material": "amorphous SiO₂/largely crystalline HfO₂ with an oxide layer of 75% Mg and 25% Y", "family": "dipole layers between amorphous silica and largely crystalline hafnia", "design": {"dopant": "Mg", "codopant": "Y", "share": 25}, "added_cations_1e14_per_cm2": {"Mg": 5.44, "Y": 1.81}, "method": "Learned potentials made this structure. NEP89 quenched the two films, and PET-MAD relaxed them, and then, with every mass set to 25 u, melted the middle of the stack at 5000 K, held it at 3200 K for 4.5 ps, cooled it to 1400 K in 9 ps and then to 100 K, and relaxed it. r²SCAN at 500 eV (PAW, Γ point, dipole correction) then relaxed it for up to 12 steps, towards 0.12 eV/Å. Atoms tagged 0 stayed where the potentials put them, and those tagged 2 moved as one body. The undoped stacks' and crystalline oxides' values were calculated beforehand in the DFT code, with the same PAW files. A threshold shift is the vacuum step of a blank, which is the same stack with a layer of HfO₂, less this stack's.", "check_against_measurements": "This method missed its check: for six elements, differences between mean shifts were 0.32 V off, where 0.25 was allowed and predicting no change gives 0.44. That supports a large change's direction, and not its size. The other quantities are unchecked. Measured with Y alone, in other stacks: −0.14 V for 0.1 nm of its oxide, and −0.22 V for 0.7 nm (Zheng et al., IEEE Transactions on Electron Devices, 2022).", "limits": "There is no silicon channel, gate metal or fixed charge, and the layer was put at the interface by hand. The potentials have no explicit long-range electrostatics. PET-MAD's energies favour large dipoles more than r²SCAN's do, so it probably exaggerates differences between layers. The slab's free faces can set its gap. The melt's height is fixed by an assumed volume for each oxide, which the added thickness mostly repeats.", "note": "This is one small glass. Its step scatters from glass to glass by 0.6 to 1.2 V, depending on the layer, so only the mean of many is a prediction. A state's shares are as the DFT code divides it among the atoms, and another division would give other shares.", "zero_of_the_shifts": "The blank only adds HfO₂ to HfO₂, which should shift nothing, yet its vacuum step lies 0.26 ± 0.05 V from that of the stack with no layer, for an unknown cause. So the zero of these shifts is unsure by about that much, and those from the blank were mostly more negative than the measured ones.", "threshold_shift_of_all_cells_V": {"mean": -0.3, "standard_error": 0.068, "cells": 128, "mean_from_the_stack_with_no_layer": -0.035}, "r2SCAN": {"vacuum_step_hafnia_less_silica_eV": -1.328, "slab_gap_eV": 3.987, "highest_filled_state_shares": {"O": 0.95, "Si": 0.01, "Hf": 0.02, "Mg": 0.01, "Y": 0.02}, "lowest_empty_state_shares": {"O": 0.39, "Si": 0.0, "Hf": 0.6, "Mg": 0.0, "Y": 0.0}, "threshold_shift_V": 0.099, "largest_force_left_eV_per_angstrom": 0.117, "dopants": {"Mg": {"effective_coordination_number": 4.15, "oxygen_bond_angstrom": 2.025, "share_of_its_oxygens_on_Si": 0.54, "share_of_its_oxygens_on_Hf": 0.54}, "Y": {"effective_coordination_number": 4.92, "oxygen_bond_angstrom": 2.276, "share_of_its_oxygens_on_Si": 0.64, "share_of_its_oxygens_on_Hf": 0.36}}, "Si_O_Si_bridges": 42, "oxygens_on_one_Si": 12, "O_O_bonds": 0}, "structure_from_the_learned_potentials": {"cell_angstrom": [10.5, 10.5, 28.0], "elements": "O Si O O Si Si O O O O O Si O Si O Si O O Si O O O O Si Si O Si O Si O Si O O O Si Si O O Si O O O Si O Si O Si Si Si O O O Si Si O O O Si O O O O O O O Si O O O O O O O O O Hf Hf O O O O O O O O Hf O O O O O O O Hf O O O O O O Hf Hf O O O O Hf O Hf Hf O O O Hf Hf O O O O Hf O O O Hf O Hf O O O Hf Hf Hf O Hf O Hf O Hf Hf Hf Hf O O Hf O O O Mg O O O Mg O Y Mg O Mg Y Mg Mg O", "tags": "10000011001001100010110110111100101010111001000100110000111000100000101021221112222212211222121221111221111112211112122111212222222222111122111111111111111111111", "positions_angstrom": [[8.437, 9.479, 9.722], [5.124, 1.172, 6.284], [5.323, 3.706, 8.622], [8.865, 1.651, 5.987], [7.66, 2.62, 6.506], [10.136, 1.412, 6.957], [8.086, 3.599, 12.274], [3.966, 0.47, 10.408], [8.237, 4.099, 6.253], [4.528, 6.225, 8.628], [0.996, 8.268, 12.417], [8.641, 9.618, 8.114], [7.549, 8.554, 5.262], [5.312, 0.729, 11.287], [5.172, 1.354, 12.728], [0.167, 6.698, 8.648], [8.772, 8.165, 7.412], [3.753, 8.69, 9.089], [2.991, 10.074, 9.491], [9.89, 0.076, 7.835], [0.327, 4.205, 10.343], [6.196, 9.824, 11.394], [0.75, 8.021, 7.852], [1.909, 3.714, 10.71], [2.06, 9.557, 12.182], [2.434, 0.303, 8.148], [7.219, 8.787, 10.685], [8.214, 8.214, 11.82], [1.099, 7.372, 13.812], [3.195, 4.36, 9.982], [5.025, 7.752, 8.672], [9.002, 6.321, 5.443], [6.154, 1.77, 10.322], [10.246, 2.674, 7.985], [0.197, 0.823, 13.934], [6.013, 2.256, 8.819], [1.329, 0.289, 12.893], [3.163, 4.462, 7.224], [0.033, 2.732, 9.605], [2.063, 3.773, 12.31], [7.861, 1.059, 12.425], [3.552, 1.296, 5.904], [1.809, 5.321, 6.922], [3.453, 9.235, 12.789], [9.44, 5.14, 6.472], [1.423, 5.681, 8.475], [2.34, 0.419, 6.538], [1.462, 4.461, 13.661], [8.935, 7.883, 5.803], [7.305, 10.165, 7.389], [1.766, 9.682, 10.536], [3.145, 9.67, 16.637], [4.047, 4.688, 8.616], [1.264, 8.144, 6.302], [5.156, 1.198, 7.922], [0.493, 4.634, 6.202], [6.294, 7.865, 9.717], [8.896, 2.204, 12.027], [9.393, 1.998, 10.466], [9.471, 5.82, 7.949], [0.996, 1.225, 6.132], [10.416, 8.448, 5.399], [10.03, 7.077, 14.122], [2.024, 6.709, 6.056], [6.22, 2.295, 5.794], [6.49, 9.203, 6.341], [7.465, 2.416, 8.11], [5.609, 8.139, 7.196], [10.206, 7.031, 10.132], [2.268, 9.375, 6.015], [1.569, 2.247, 10.008], [5.518, 10.246, 5.606], [4.396, 5.071, 22.688], [3.048, 8.566, 18.885], [6.881, 10.32, 20.92], [8.356, 3.32, 22.307], [9.65, 6.778, 18.629], [5.569, 8.702, 19.071], [1.743, 8.248, 15.001], [1.631, 3.317, 20.922], [4.398, 8.569, 22.685], [6.878, 3.321, 20.925], [9.603, 3.329, 20.72], [4.399, 1.57, 22.685], [5.332, 3.177, 16.99], [5.766, 5.071, 21.215], [4.356, 10.322, 20.728], [5.559, 10.324, 17.01], [5.236, 5.043, 18.952], [1.631, 6.817, 20.924], [1.956, 1.565, 22.735], [9.651, 1.572, 22.674], [8.456, 8.45, 18.634], [0.517, 5.067, 21.207], [9.573, 10.182, 14.213], [7.21, 8.571, 22.736], [1.955, 5.065, 22.737], [10.486, 1.673, 18.83], [2.883, 1.52, 18.111], [5.427, 1.497, 19.039], [1.525, 2.606, 16.676], [0.52, 8.566, 21.204], [4.352, 6.822, 20.729], [6.907, 1.457, 15.016], [6.097, 6.99, 17.312], [10.41, 3.733, 16.818], [6.624, 1.566, 16.942], [3.108, 6.709, 17.129], [6.487, 6.796, 14.885], [0.521, 1.566, 21.204], [7.211, 1.569, 22.735], [5.54, 8.536, 14.539], [0.209, 9.697, 16.9], [9.76, 10.213, 18.519], [4.152, 3.117, 18.622], [1.956, 8.568, 22.735], [10.367, 4.607, 13.777], [6.88, 6.82, 20.925], [1.633, 10.318, 20.918], [4.43, 7.01, 18.594], [8.051, 0.248, 17.631], [0.264, 5.092, 19.152], [9.649, 5.072, 22.681], [9.485, 3.564, 18.598], [9.651, 8.569, 22.676], [8.357, 6.818, 22.308], [4.351, 3.325, 20.73], [9.604, 6.821, 20.719], [7.209, 5.07, 22.738], [3.101, 3.316, 22.314], [8.357, 10.318, 22.305], [5.768, 1.569, 21.213], [9.607, 10.321, 20.719], [3.103, 10.316, 22.311], [0.45, 8.48, 19.095], [6.646, 4.859, 17.214], [2.752, 3.999, 17.538], [6.947, 8.872, 17.426], [3.103, 6.816, 22.314], [5.769, 8.57, 21.213], [4.043, 10.309, 18.401], [2.14, 3.874, 15.031], [7.778, 3.074, 17.656], [1.764, 8.316, 17.237], [7.841, 8.462, 15.641], [0.937, 1.371, 15.265], [7.062, 6.14, 13.182], [3.68, 9.136, 14.732], [5.269, 5.352, 15.561], [8.23, 5.34, 18.56], [10.125, 2.078, 13.072], [6.631, 2.473, 13.314], [7.924, 5.516, 15.831], [8.893, 5.734, 12.375], [9.803, 8.642, 15.458], [0.042, 6.933, 16.835], [3.398, 5.107, 16.009], [7.244, 10.009, 13.847], [10.044, 8.686, 11.016], [9.857, 5.409, 15.587], [2.013, 6.034, 13.625]]}, "structure_after_r2SCAN": {"cell_angstrom": [10.5, 10.5, 28.0], "elements": "O Si O O Si Si O O O O O Si O Si O Si O O Si O O O O Si Si O Si O Si O Si O O O Si Si O O Si O O O Si O Si O Si Si Si O O O Si Si O O O Si O O O O O O O Si O O O O O O O O O Hf Hf O O O O O O O O Hf O O O O O O O Hf O O O O O O Hf Hf O O O O Hf O Hf Hf O O O Hf Hf O O O O Hf O O O Hf O Hf O O O Hf Hf Hf O Hf O Hf O Hf Hf Hf Hf O O Hf O O O Mg O O O Mg O Y Mg O Mg Y Mg Mg O", "tags": "10000011001001100010110110111100101010111001000100110000111000100000101021221112222212211222121221111221111112211112122111212222222222111122111111111111111111111", "positions_angstrom": [[8.432, 9.471, 9.71], [5.124, 1.172, 6.284], [5.323, 3.706, 8.622], [8.865, 1.651, 5.987], [7.66, 2.62, 6.506], [10.136, 1.412, 6.957], [8.19, 3.468, 12.193], [3.911, 0.523, 10.373], [8.237, 4.099, 6.253], [4.528, 6.225, 8.628], [1.156, 8.074, 12.267], [8.641, 9.618, 8.114], [7.549, 8.554, 5.262], [5.255, 0.738, 11.259], [5.122, 1.351, 12.702], [0.167, 6.698, 8.648], [8.772, 8.165, 7.412], [3.753, 8.69, 9.089], [2.981, 10.07, 9.474], [9.89, 0.076, 7.835], [0.335, 4.134, 10.377], [6.11, 9.834, 11.288], [0.75, 8.021, 7.852], [1.946, 3.635, 10.655], [2.161, 9.405, 12.083], [2.434, 0.303, 8.148], [7.191, 8.822, 10.66], [8.161, 8.378, 11.872], [1.239, 7.2, 13.668], [3.192, 4.358, 9.957], [5.025, 7.752, 8.672], [9.002, 6.321, 5.443], [6.129, 1.789, 10.325], [10.246, 2.674, 7.985], [0.277, 0.675, 13.825], [6.013, 2.256, 8.819], [1.497, 0.092, 12.925], [3.163, 4.462, 7.224], [0.047, 2.677, 9.582], [2.207, 3.608, 12.228], [7.866, 0.953, 12.296], [3.552, 1.296, 5.904], [1.809, 5.321, 6.922], [3.605, 9.094, 12.567], [9.44, 5.14, 6.472], [1.423, 5.681, 8.475], [2.34, 0.419, 6.538], [1.607, 4.269, 13.578], [8.935, 7.883, 5.803], [7.305, 10.165, 7.389], [1.75, 9.648, 10.48], [3.214, 9.644, 16.404], [4.047, 4.688, 8.616], [1.264, 8.144, 6.302], [5.156, 1.198, 7.922], [0.493, 4.634, 6.202], [6.306, 7.852, 9.699], [8.943, 2.053, 11.927], [9.406, 1.881, 10.359], [9.471, 5.82, 7.949], [0.996, 1.225, 6.132], [10.416, 8.448, 5.399], [10.161, 6.904, 13.907], [2.024, 6.709, 6.056], [6.22, 2.295, 5.794], [6.49, 9.203, 6.341], [7.465, 2.416, 8.11], [5.609, 8.139, 7.196], [10.164, 6.995, 10.139], [2.268, 9.375, 6.015], [1.594, 2.206, 9.913], [5.518, 10.246, 5.606], [4.485, 5.019, 22.439], [3.164, 8.506, 18.645], [6.969, 10.267, 20.672], [8.444, 3.268, 22.059], [9.756, 6.718, 18.389], [5.676, 8.639, 18.824], [1.866, 8.139, 14.807], [1.719, 3.264, 20.673], [4.487, 8.516, 22.436], [6.966, 3.269, 20.676], [9.691, 3.276, 20.471], [4.487, 1.518, 22.436], [5.434, 3.109, 16.744], [5.854, 5.019, 20.966], [4.444, 10.27, 20.479], [5.659, 10.231, 16.755], [5.345, 4.977, 18.712], [1.719, 6.764, 20.675], [2.045, 1.512, 22.486], [9.739, 1.52, 22.425], [8.56, 8.384, 18.397], [0.606, 5.015, 20.958], [9.657, 10.018, 14.019], [7.299, 8.519, 22.487], [2.044, 5.012, 22.488], [10.621, 1.621, 18.545], [3.004, 1.455, 17.905], [5.536, 1.428, 18.793], [1.614, 2.491, 16.556], [0.609, 8.514, 20.956], [4.44, 6.77, 20.481], [7.036, 1.363, 14.848], [6.192, 6.905, 17.069], [10.528, 3.692, 16.618], [6.724, 1.488, 16.749], [3.223, 6.642, 16.884], [6.604, 6.68, 14.592], [0.609, 1.514, 20.955], [7.3, 1.517, 22.486], [5.644, 8.426, 14.315], [0.29, 9.591, 16.658], [9.858, 10.139, 18.263], [4.262, 3.074, 18.379], [2.045, 8.516, 22.487], [10.517, 4.414, 13.646], [6.968, 6.767, 20.677], [1.722, 10.265, 20.67], [4.541, 6.94, 18.344], [8.152, 0.162, 17.394], [0.364, 5.046, 18.914], [9.738, 5.02, 22.432], [9.578, 3.516, 18.358], [9.739, 8.516, 22.427], [8.445, 6.766, 22.06], [4.439, 3.273, 20.481], [9.692, 6.769, 20.471], [7.297, 5.017, 22.489], [3.19, 3.264, 22.065], [8.445, 10.266, 22.057], [5.856, 1.517, 20.965], [9.695, 10.268, 20.471], [3.191, 10.264, 22.062], [0.562, 8.415, 18.852], [6.749, 4.784, 16.954], [2.843, 3.955, 17.358], [7.049, 8.785, 17.188], [3.191, 6.764, 22.065], [5.857, 8.518, 20.964], [4.158, 10.244, 18.164], [2.317, 3.638, 14.885], [7.882, 3.009, 17.43], [1.88, 8.252, 17.014], [7.938, 8.317, 15.424], [0.907, 1.292, 15.173], [7.235, 6.038, 12.898], [3.81, 9.076, 14.524], [5.374, 5.266, 15.292], [8.34, 5.29, 18.281], [10.236, 1.877, 12.872], [6.674, 2.394, 13.207], [8.022, 5.401, 15.559], [9.082, 5.507, 12.181], [9.892, 8.466, 15.261], [0.131, 6.858, 16.59], [3.488, 5.031, 15.759], [7.345, 9.871, 13.696], [10.019, 8.647, 11.097], [9.961, 5.278, 15.406], [2.162, 5.852, 13.598]]}, "run_times": ["melt and quench of 2 cells with the learned potential PET-MAD, 64 runs (161 atoms): 2,203 to 5,291 s each on 4 vCPUs (AMD EPYC, Intel Xeon).", "r²SCAN relaxation, 128 runs (161 atoms): 107 to 1,640 s each on 16 vCPUs (AMD EPYC, Intel Xeon).", "HSE06 single point, 4 runs (161 atoms): 355 to 599 s each on 16 vCPUs (AMD EPYC)."]}